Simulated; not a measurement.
{"formula": "C6H11N3O3", "space_group": "P2_1", "property": "Bader charges", "method": {"name": "r²SCAN+rVV10, with Bader's analysis of the density", "program": "our DFT code", "known_error": "In our tests on over 100 crystals, our DFT code's and VASP's mean charges of an element differed by 0.01 e in the median, and by about 0.3 e at most, in perchlorates, where our DFT code's match a calculation with all the electrons."}, "notes": ["Sites are numbered by element in the order of the structure's list, and are given only where an element's atoms differ by 0.05 e or more.", "A Bader charge is not an oxidation state: in a salt it's usually smaller, and in an alloy it also counts how the atoms share the space.", "Our own script averages the atoms' charges, and gives any maximum of the density on a bond between two like atoms of a non-metal or metalloid to those atoms.", "The remaining notes are on the crystal's structure and ground state.", "In a crystal of molecules, the gap in r²SCAN+rVV10 was typically 35 to 45% narrower than by G₀W₀ in our tests."], "structure": {"cell": {"a": 4.702, "b": 10.536, "c": 8.358, "beta": 99.34}, "sites": [["C", "2a", 0.0184, 0, 0.3872], ["C", "2a", 0.1157, 0.009, 0.2222], ["C", "2a", 0.2446, 0.0986, 0.7468], ["C", "2a", 0.3353, 0.8485, 0.5485], ["C", "2a", 0.3758, 0.2079, 0.8465], ["C", "2a", 0.4477, 0.3238, 0.303], ["H", "2a", 0.0475, 0.5303, 1.0178], ["H", "2a", 0.0738, 0.5908, 0.5841], ["H", "2a", 0.15, 0.4282, 0.617], ["H", "2a", 0.3044, 0.5173, 0.8846], ["H", "2a", 0.2465, 0.3747, 0.3068], ["H", "2a", 0.21, 0.2803, 0.8463], ["H", "2a", 0.4117, 0.2221, 0.2921], ["H", "2a", 0.4386, 0.7486, 0.1975], ["H", "2a", 0.4367, 0.1757, 0.9715], ["H", "2a", 0.4674, 0.6212, 0.4161], ["H", "2a", 0.5296, 0.358, 0.1956], ["O", "2a", 0.0386, 0.0375, 0.78], ["O", "2a", 0.2258, 0.7634, 0.4566], ["O", "2a", 0.3748, 0.0088, 0.2114], ["N", "2a", 0.0961, 0.5202, 0.9034], ["N", "2a", 0.2542, 0.9708, 0.5159], ["N", "2a", 0.3696, 0.0679, 0.6169]], "relaxed_in": "r²SCAN+rVV10", "starting_structure": "a measured one from the Crystallography Open Database"}, "values": {"mean_charges_e": {"C": 0.79, "H": 0.2, "O": -1.26, "N": -1.05}, "charges_of_unlike_sites_e": {"C1": 0.33, "C2": 1.57, "C3": 1.51, "C4": 1.47, "C5": -0.05, "C6": -0.07, "H1": 0.51, "H2": 0.12, "H3": 0.09, "H4": 0.5, "H5": 0.11, "H6": 0.07, "H7": 0.07, "H8": 0.07, "H9": 0.06, "H10": 0.51, "H11": 0.05, "N1": -1.37, "N2": -0.88, "N3": -0.89}, "mean_basin_volumes_Å3": {"C": 7.7, "H": 5.2, "O": 17.2, "N": 13.2}}, "ground_state": {"method": "r²SCAN+rVV10", "program": "our DFT code", "energy_above_hull_meV_per_atom": 164, "magnetic_order": "none"}, "notes_on_the_results": {"notes": ["The basins leave out 5% of the cell, where the density is under 0.001 electrons per bohr³.", "The remaining notes are on the crystal's structure and ground state.", "Its volume ends 6% smaller than in the measured structure from which it began. The calculation leaves out thermal and zero-point expansion."]}, "run_times": {"this_property": ["Our DFT code, r²SCAN+rVV10 single point with Bader charges (46 atoms, 108 k-points): 34 s on 16 vCPUs (AMD EPYC)."]}}